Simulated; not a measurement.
{"property": "adsorption energy", "adsorbate": "COS", "adsorbate_name": "carbonyl sulfide", "adsorbate_formula": "COS", "surface": "bare TiN(100)", "series": ["Adsorption of COS on the metals, nitrides and oxides that meet in selective deposition, changing the surface"], "definition": "The energy of the slab with one adsorbate, less those of the relaxed clean slab and the free adsorbate, so that a negative one means binding. It has no zero-point, thermal or spin–orbit term.", "method": "Plane-wave PAW DFT, with a dipole correction and Gaussian smearing of 0.2 eV, extrapolated to none. r²SCAN+rVV10 relaxed the slabs at a cutoff of 570 eV with a shifted 2×2 mesh, and their energies are single points with a Γ-centred 3×3 mesh. rev-vdW-DF2 and vdW-DF2 each relaxed the lowest structure and its references again, with no search of its own (so a looser form may be lower in it) and with the slab scaled to its own lattice, at 510 eV (570 for vdW-DF2). The free adsorbate is in a box, at Γ with 0.01 eV of smearing. The DFT code's cutoffs are the middle of a smooth edge, and its single points have its search for lower electronic states. The slab's runs have no spin.", "slab": "The slab was cut from the bulk crystal, with 4 atomic layers. The lowest 2 are held at the bulk's places. Its cell has 52 Ti and 52 N, and one adsorbate on one side, which is 0.86 per nm².", "search": "The learned potential PET-MAD with D3 and another learned potential proposed poses from 208 starts and 24 further moves. DFT took a few steps in 10 trials, and went on to relax 3. The search was for the whole molecule, and didn't look for its reactions, whose products may lie much lower. Starts were put in contact, so a barrier may lie between the gas and a structure here.", "known_errors": "Against 5 measured energies of small molecules on RuO₂, IrO₂ and TiN, r²SCAN+rVV10 failed our check. It missed them by 0.47 eV on average (41% of their mean), mostly binding too strongly. The other methods' errors in the energies were 31% in rev-vdW-DF2, 17% in vdW-DF2 and 36% in RPBE. None of those adsorbates had S. Against the RPA on its own structures, on Cu, Ru, Mo and TiN, r²SCAN+rVV10 bound molecules more strongly by 0.42 eV on average (44%, in 38 cases), and atoms and radicals by 0.45 eV (12%, in 17). rev-vdW-DF2 did so by 21% and 13%. In 70 random cases, two searches that were at least as thorough as this one differed by over 0.05 eV in five (by up to 1.2 eV, or about 50%), and in a sixth only one of them found a minimum with the molecule whole. So a lower structure is missed in a few per cent or more. In 25 cases, 1.3 to 2 times the area moved the energy by 0.02 eV on average (1%), and 0.19 at most. On ten metallic faces two more held layers moved CO's and O's energies by 0.06 eV on average (2%), and by 0.13 at most. ", "adsorption_energy_eV": {"r²SCAN+rVV10": -1.52, "rev-vdW-DF2": -1.27, "vdW-DF2": -0.85}, "agreement": "The 3 functionals agree on the sign. They span 0.67 eV, or 44% of r²SCAN+rVV10's value.", "log10_of_the_desorption_rate_per_s": {"about": "Only an estimate, which takes the binding energy for the barrier. Its prefactor of 1e16 per second is assumed, and could be off by two or three powers of ten. Each 0.1 eV of error in the energy is about another, and r²SCAN+rVV10 mostly binds too strongly, so the true rate is probably higher, and may lie outside the range. A reaction may come first.", "150 °C": {"r²SCAN+rVV10": -2, "range_over_the_functionals": [-2, 6]}, "300 °C": {"r²SCAN+rVV10": 3, "range_over_the_functionals": [3, 9]}}, "in_r²SCAN+rVV10": {"geometry": {"about": "A bond here is a distance within 0.4 Å of the sum of two covalent radii, or 0.3 Å with H.", "binding": "Its O is bonded to 1 Ti of the surface; its C is bonded to 1 N of the surface; its S is bonded to 1 Ti of the surface.", "bonds_to_the_surface": {"adsorbate O (which had bonds to 1 C) to surface Ti (which had 5 N among its neighbours)": {"ang": [2.1], "bond_index_ICOBI": [0.4]}, "adsorbate C (which had bonds to 1 O and 1 S) to surface N (which had bonds to 5 Ti)": {"ang": [1.39], "bond_index_ICOBI": [1.14]}, "adsorbate S (which had bonds to 1 C) to surface Ti (which had 5 N among its neighbours)": {"ang": [2.6], "bond_index_ICOBI": [0.46]}}, "height_of_its_lowest_C_over_the_outermost_N_and_Ti_ang": 1.49, "its_most_changed_bonds_free_and_adsorbed_ang": {"S–C": [[1.557, 1.724]], "C–O": [[1.158, 1.277]]}, "angles_free_and_adsorbed_deg": {"at its bonded C": [[180.0], [126.4]]}, "largest_move_in_the_slab_but_for_H_ang": {"Ti": 0.19}, "shortest_distance_to_its_periodic_images_ang": 8.22}, "parts_of_the_energy_eV": {"straining_the_slab": 0.69, "straining_the_adsorbate": 2.56, "joining_the_two_in_those_shapes": -4.77}, "rVV10's_term_within_the_whole_eV": -0.3, "bader_charges_e": {"net_on_the_adsorbate's_atoms": -0.51, "at_its_closest_bonds_before_and_after": {"adsorbate O (which had bonds to 1 C)": [-1.13, -1.21], "adsorbate C (which had bonds to 1 O and 1 S)": [0.57, 0.98], "surface N (which had bonds to 5 Ti)": [-1.78, -1.63], "adsorbate S (which had bonds to 1 C)": [0.56, -0.27]}}, "dipole_of_the_free_adsorbate_debye": 0.8, "work_function_clean_and_covered_eV": [2.78, 3.71], "d_band_centre_of_the_clean_site_from_the_fermi_level_eV": {"Ti": 0.83}, "vibrations": {"about": "Harmonic and unscaled. The slab is fixed but for atoms bonded to the adsorbate (unless 6.5 or more times as heavy as their partner), so some modes are partly the slab's. The zero-point change is with all of it fixed. The adsorbed list has only modes with over 12% of their kinetic energy on the adsorbate. Modes against the surface are rough, and those under 100 cm⁻¹ aren't listed.", "free_per_cm": [2116, 891, 528, 527], "adsorbed_per_cm": [1369, 1112, 813, 612, 575, 507, 402, 361, 329, 293, 232, 197, 173, 151], "change_of_zero_point_energy_on_adsorption_eV": 0.04}, "other_relaxed_structures": [{"binding": "Its C is bonded to 2 Ti of the surface; its O is bonded to 1 Ti of the surface.", "closest_bonds": ["adsorbate C (which had bonds to 1 O and 1 S) to surface Ti (which had 5 N among its neighbours), 2.08 Å", "adsorbate O (which had bonds to 1 C) to surface Ti (which had 5 N among its neighbours), 2.16 Å"], "energy_from_the_same_zero_eV": -1.26}, {"binding": "It is split into CO (bonded to the surface's Ti) and S (bonded to the surface's Ti). Within the adsorbate 1 S–C bond opened. Within the slab 1 Ti–N bond opened.", "energy_from_the_same_zero_eV": -1.42}], "structure": {"about": "In Å, from the slab's nearest atom, with z along the outward normal.", "cell_ang": [[10.77, 0.0, 0.0], [0.0, 10.77, 0.0], [0.0, 0.0, 23.0]], "adsorbate": ["O -0.27 1.35 1.82", "C -0.04 0.17 1.38", "S 0.24 -1.24 2.33"], "nearest_atoms_of_the_slab": ["N 0.00 0.00 0.00", "Ti -0.43 2.24 -0.08", "Ti 0.42 -2.19 -0.07", "Ti -2.20 -0.43 -0.19", "Ti 2.20 0.42 -0.19", "N 1.67 2.50 -0.07", "N -2.50 1.66 -0.07", "N -1.68 -2.48 -0.07", "N 2.50 -1.65 -0.08", "N -0.84 4.17 -0.02", "Ti 0.00 0.01 -2.19", "N 0.84 -4.15 -0.01"]}}, "as_the_other_functionals_relaxed_it": {"rev-vdW-DF2": {"lattice_longer_by_percent": 0.1, "bond_from_its_O_to_Ti_ang": 2.12}, "vdW-DF2": {"lattice_longer_by_percent": 2.5, "bond_from_its_O_to_Ti_ang": 2.14}}, "orbital_levels_from_the_vacuum_eV": {"about": "An empty level within 1.2 eV of the vacuum is left out.", "r²SCAN+rVV10": {"free_adsorbate": {"highest_filled": -7.72, "lowest_empty": -1.66}}}, "runs_below": "They are those on the slab with its adsorbate, and any that ran out of memory. The references' had like inputs, and are left out with their warnings. The first steps were stopped after six on purpose, which the DFT code can call a failure.", "run_times": ["relaxations with a learned potential, and not DFT (107 atoms): 28 s on one shared H100.", "search for poses with the learned potential PET-MAD-S 1.6.0 and D3 (107 atoms): 398 s on 16 vCPUs (Intel Xeon).", "r²SCAN+rVV10 first steps from several poses in the DFT code, 3 runs (107 atoms): 307 to 1,211 s each on 8 vCPUs (AMD EPYC, Intel Xeon).", "r²SCAN+rVV10 relaxation (107 atoms): 329 s on 8 vCPUs (AMD EPYC).", "r²SCAN+rVV10 forces at displaced structures, for vibrations, in the DFT code (107 atoms): 2,510 s on 8 vCPUs (AMD EPYC).", "run in the DFT code that needed more memory: 647 s on 8 vCPUs (AMD EPYC).", "r²SCAN+rVV10 single point (107 atoms): 325 s on 16 vCPUs (AMD EPYC).", "r²SCAN+rVV10 single point, 2 runs (107 atoms): 292 to 469 s each on 8 vCPUs (AMD EPYC).", "rev-vdW-DF2 relaxation (107 atoms): 216 s on 8 vCPUs (Intel Xeon).", "rev-vdW-DF2 single point (107 atoms): 113 s on 8 vCPUs (AMD EPYC).", "vdW-DF2 relaxation (107 atoms): 196 s on 8 vCPUs (AMD EPYC).", "vdW-DF2 single point (107 atoms): 147 s on 8 vCPUs (AMD EPYC)."]}